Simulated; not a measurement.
{"formula": "NaTeF5", "space_group": "Pnma", "property": "lattice thermal conductivity", "of": {"temperature_K": 600}, "method": {"name": "the phonons' Boltzmann equation by relaxation times, with three-phonon and isotope scattering, and wave-like tunnelling between branches, on forces from r²SCAN", "program": "The DFT code and phono3py 4.13, with our own scripts for the force constants", "known_error": "In our tests near 300 K, some in PBEsol, crystals that were too anharmonic for this method or had imaginary modes came out at 0.3 to 4 times the measured value."}, "notes": ["An element's sites are numbered in the order in which the structure lists them.", "Wavevectors q are in the reciprocal axes of the conventional cell.", "The values leave out spin–orbit coupling.", "The remaining notes are on the crystal's structure and ground state.", "The gap of a halide in r²SCAN is typically 25 to 35% too narrow, by our tests.", "With spin–orbit coupling a gap in r²SCAN is usually too narrow, so it needn't be nearer the real one than the gap without."], "caution": "Some of these results are doubtful; see the notes after them.", "structure": {"cell": {"a": 10.177, "b": 5.88, "c": 7.123}, "sites": [["Na", "4c", 0.0022, 0.25, 0.1802], ["Te", "4c", 0.2355, 0.25, 0.6502], ["F", "4c", 0.1928, 0.25, 0.39], ["F", "8d", 0.0991, 0.0167, 0.645], ["F", "8d", 0.1351, 0.5236, 0.0486]], "relaxed_in": "r²SCAN", "starting_structure": "a measured one from the Crystallography Open Database"}, "values": {"conductivity_W_per_m_K": null}, "ground_state": {"method": "r²SCAN", "program": "dft", "energy_above_hull_meV_per_atom": 0, "magnetic_order": "none"}, "notes_on_the_results": {"notes": ["The conductivity isn't settled, since the fitted force constants give imaginary phonons, among them one of 15i cm⁻¹ at q = (1/3, 0, 0) (in the Brillouin zone of Pnma), with 77% of its kinetic energy on F (63% on F2 and 13% on F3) and 21% on Te, so the crystal may be unstable at 0 K in this method, though the error from the fit or the k-points can be as large in a soft mode.", "With the imaginary modes simply left out, phono3py gives 0.65 W/(m K) at 600 K, as a mean over directions, with principal values from 0.41 to 0.80. That is by relaxation times and tunnelling, and without four-phonon scattering. It may be far off, and counts as no value. In our test in DFT, five real crystals with modes of up to 110i cm⁻¹ came out at 0.3 to 1.9 times their measured conductivities.", "Its harmonic spectrum, by frozen waves, leaves it unsettled whether any mode is imaginary. The lowest came out at 9i cm⁻¹ at q = (1/3, 0, 0)."]}, "run_times": {"this_property": ["Drawing of randomly displaced supercells: 2 s on 4 vCPUs (AMD EPYC).", "r²SCAN single point, 50 runs: from 8 s (84 atoms, 3 k-points) to 34 s (140 atoms, 6 k-points) on 16 vCPUs (AMD EPYC), summing to 13 min.", "r²SCAN single point, 4 runs (84 atoms, 2 k-points): 17 to 18 s each on 4 vCPUs (AMD EPYC), summing to 70 s.", "r²SCAN DFPT permittivity and Born charges with their ground state (28 atoms, 24 k-points, further k-points of its own for the field's response): 15 s on 16 vCPUs (AMD EPYC).", "phono3py, harmonic phonons, after a fit of force constants to given forces (28 atoms, 175 q-points): 2.4 min on 16 vCPUs (AMD EPYC).", "phono3py, phonon Boltzmann transport by relaxation times with three-phonon scattering, after a fit of force constants to given forces (28 atoms, 175 q-points): 3.6 min on 16 vCPUs (AMD EPYC).", "Together these used 5.2 vCPU-hours."]}}